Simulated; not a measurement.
{"formula": "Ni2FeS4", "space_group": "Fd-3m", "property": "band gap", "method": {"name": "HSE06, without phonons or spin–orbit coupling", "program": "dft", "known_error": "In our tests HSE06 left no gap in two magnets that are measured to have one of about 1 eV or more."}, "notes": ["The calculation keeps the crystal's symmetry, so it could miss a gap that needs orbitals or charges to order, or atoms to pair.", "The remaining notes are on the crystal's structure and ground state.", "Without a U, r²SCAN can turn an insulating sulfide or selenide with moments into a metal, as r²SCAN did GaV₄S₈ in our tests, though most such metals had no gap in HSE06 either.", "r²SCAN can give a metal moments that are too large, or that the real one lacks, and can choose the wrong order."], "values": {"band_gap_eV": 0.0}, "structure": {"origin_choice": 2, "cell": {"a": 9.639}, "sites": [["Ni", "16c", 0, 0, 0], ["Fe", "8b", 0.375, 0.375, 0.375], ["S", "32e", 0.2408, 0.2408, 0.2408]], "relaxed_in": "r²SCAN", "starting_structure": "a calculated one from the Alexandria database"}, "ground_state": {"method": "r²SCAN", "program": "dft", "energy_above_hull_meV_per_atom": 0, "band_gap_eV": 0.0, "magnetic_order": "ferrimagnetic"}, "notes_on_the_results": {"notes": ["It isn't counted as a half-metal in HSE06: the majority spin has a gap of 1.99 eV, but the Fermi level lies at or beyond its lower edge."]}, "run_times": {"this_property": ["HSE06 single point with band energies, 2 runs (14 atoms, 4×4×4 k-mesh, bands at 4 k-points, spin-polarised): 2.4 to 2.6 min each on 16 vCPUs (AMD EPYC).", "PBEsol+U single point, 7 runs (14 atoms, 16 k-points, spin-polarised): 4 to 13 s each on 4 vCPUs (AMD EPYC), summing to 52 s.", "PBEsol+U search for the lowest filling of the orbitals (14 atoms, 16 k-points, spin-polarised, light settings): 6 s on 4 vCPUs (AMD EPYC).", "Together these used 83 vCPU-minutes."]}}